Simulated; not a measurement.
{"series": "Crystals in I4/mmm with 1 Ba, 2 Ge and 2 X in the primitive cell: Hall coefficients", "what_changes": "the element X, and at times its site or the structure's type", "about": "These values are gathered from the members' own records, and the series may have further members that aren't given here. A pair of members is compared in the methods that have both. The methods disagree on it if two put it in opposite orders, each by more than any stated margin, and it's otherwise too close to tell if one is within that margin. Signs are counted likewise. A percentage is null where the mean size is within the margin. Agreement between methods doesn't show that they're right.", "quantities": [{"quantity": "the mean weak-field Hall coefficient at 295 K, for equal mean free paths, in 1e-10 m³/C", "methods_and_checks": ["Plane-wave PAW DFT, on perfect crystals at zero pressure, some of which may really be disordered, or stable only at another pressure or temperature. The main method is r²SCAN. Every method takes the main one's 0 K lattice. The transport is semiclassical, and the scattering isn't calculated: all states are assumed to have equal paths. The mean is a third of the Hall tensor's trace, and is negative for electrons. Our Hall coefficients missed their lab check, which was fixed beforehand for equal paths. In 15 nonmagnetic compounds at room temperature, two of them silicides and none an aluminide, the main method's differed from the measured ones by a median 59%, with one sign wrong, and 5 of 14 elements' signs were wrong too. For equal times the compounds' differed by 57%, with no sign wrong. With the phonons' own scattering they differed by 39%, with no sign wrong, in the 14 that gave a value. Most of the measurements are of films or were read off figures, and three doubtful ones were left out. Other studies of three of our worst misses, which we looked for only afterwards, differ from those used by up to tenfold and lie nearer to ours, so these figures may overstate our errors up to twofold."], "members": [{"member": "BaMg2Ge2 (I4/mmm)", "note": "The mean Hall coefficient's sign depends on the scattering: r²SCAN's for equal paths is the opposite of that for equal times, and so may be wrong. In r²SCAN its bands' parts of the mean Hall coefficient for equal paths nearly cancel, so unequal scattering could change even its sign.", "r²SCAN": -0.868, "PBEsol": -5.33, "LAK": 5.35, "HSE06": 1.15, "r²SCAN with spin–orbit coupling": 0.791}, {"member": "BaAl2Ge2 (I4/mmm)", "r²SCAN": 12.3, "PBEsol": 7.34, "LAK": 13.7, "HSE06": 17.8, "r²SCAN with spin–orbit coupling": 13.2}, {"member": "BaNi2Ge2 (I4/mmm)", "note": "In HSE06 the program warned of a possible lower state, with a gap or unpaired spins, though true metals can get that warning too. None was searched for. In r²SCAN its ρλ differs 2.8-fold between directions, so a polycrystal's Hall coefficient can lie far from this mean.", "r²SCAN": 1.36, "PBEsol": 0.328, "LAK": 1.32, "HSE06": 1.24, "r²SCAN with spin–orbit coupling": 1.3}, {"member": "BaRh2Ge2 (I4/mmm)", "note": "The mean Hall coefficient's sign depends on the scattering: r²SCAN's for equal paths is the opposite of that for equal times, and so may be wrong. In r²SCAN its bands' parts of the mean Hall coefficient for equal paths nearly cancel, so unequal scattering could change even its sign.", "r²SCAN": -1.08, "PBEsol": -1.06, "LAK": -0.7, "HSE06": 2.21, "r²SCAN with spin–orbit coupling": -1.09}, {"member": "BaAg2Ge2 (I4/mmm)", "note": "In HSE06 the program warned of a possible lower state, with a gap or unpaired spins, though true metals can get that warning too. None was searched for. In r²SCAN its bands' parts of the mean Hall coefficient for equal paths nearly cancel, so unequal scattering could change even its sign.", "r²SCAN": 0.321, "PBEsol": 0.294, "LAK": 0.309, "HSE06": 0.323, "r²SCAN with spin–orbit coupling": 0.325}], "agreement": {"margin": 0.05, "all methods": {"on_each_member's_sign": {"agree": 3, "disagree": 2}, "on_each_pair's_order": {"agree": 4, "disagree": 5, "too_close_to_tell": 1}}, "PBEsol against r²SCAN": {"on_each_member's_sign": {"agree": 5, "disagree": 0}, "on_each_pair's_order": {"agree": 8, "disagree": 1, "too_close_to_tell": 1}, "mean_difference": -2.09, "mean_absolute_difference_as_percent_of_the_mean_size": 65.9, "mean_absolute_difference_in_changes_between_members_as_percent_of_their_mean_size": 49.7}, "LAK against r²SCAN": {"on_each_member's_sign": {"agree": 4, "disagree": 1}, "on_each_pair's_order": {"agree": 8, "disagree": 2}, "mean_difference": 1.59, "mean_absolute_difference_as_percent_of_the_mean_size": 50.5, "mean_absolute_difference_in_changes_between_members_as_percent_of_their_mean_size": 48.0}, "HSE06 against r²SCAN": {"on_each_member's_sign": {"agree": 3, "disagree": 2}, "on_each_pair's_order": {"agree": 6, "disagree": 4}, "mean_difference": 2.14, "mean_absolute_difference_as_percent_of_the_mean_size": 68.6, "mean_absolute_difference_in_changes_between_members_as_percent_of_their_mean_size": 50.1}, "r²SCAN with spin–orbit coupling against r²SCAN": {"on_each_member's_sign": {"agree": 4, "disagree": 1}, "on_each_pair's_order": {"agree": 9, "disagree": 1}, "mean_difference": 0.499, "mean_absolute_difference_as_percent_of_the_mean_size": 16.5, "mean_absolute_difference_in_changes_between_members_as_percent_of_their_mean_size": 15.0}}}, {"quantity": "the mean weak-field Hall coefficient at 295 K, for equal relaxation times, in 1e-10 m³/C", "methods_and_checks": ["Plane-wave PAW DFT, on perfect crystals at zero pressure, some of which may really be disordered, or stable only at another pressure or temperature. The main method is r²SCAN. Every method takes the main one's 0 K lattice. The transport is semiclassical, and the scattering isn't calculated: all states are assumed to have equal times. The mean is a third of the Hall tensor's trace, and is negative for electrons. Our Hall coefficients missed their lab check, which was fixed beforehand for equal paths. In 15 nonmagnetic compounds at room temperature, two of them silicides and none an aluminide, the main method's differed from the measured ones by a median 59%, with one sign wrong, and 5 of 14 elements' signs were wrong too. For equal times the compounds' differed by 57%, with no sign wrong. With the phonons' own scattering they differed by 39%, with no sign wrong, in the 14 that gave a value. Most of the measurements are of films or were read off figures, and three doubtful ones were left out. Other studies of three of our worst misses, which we looked for only afterwards, differ from those used by up to tenfold and lie nearer to ours, so these figures may overstate our errors up to twofold."], "members": [{"member": "BaMg2Ge2 (I4/mmm)", "note": "The mean Hall coefficient's sign depends on the scattering: r²SCAN's for equal paths is the opposite of that for equal times, and so may be wrong. In r²SCAN its bands' parts of the mean Hall coefficient for equal paths nearly cancel, so unequal scattering could change even its sign.", "r²SCAN": 11.7, "PBEsol": 5.11, "LAK": 16.4, "HSE06": 13.1, "r²SCAN with spin–orbit coupling": 13.5}, {"member": "BaAl2Ge2 (I4/mmm)", "r²SCAN": 2.6, "PBEsol": -1.04, "LAK": 4.9, "HSE06": 6.87, "r²SCAN with spin–orbit coupling": 2.3}, {"member": "BaNi2Ge2 (I4/mmm)", "note": "In HSE06 the program warned of a possible lower state, with a gap or unpaired spins, though true metals can get that warning too. None was searched for. In r²SCAN its ρλ differs 2.8-fold between directions, so a polycrystal's Hall coefficient can lie far from this mean.", "r²SCAN": 1.52, "PBEsol": 1.32, "LAK": 1.61, "HSE06": 1.53, "r²SCAN with spin–orbit coupling": 1.45}, {"member": "BaRh2Ge2 (I4/mmm)", "note": "The mean Hall coefficient's sign depends on the scattering: r²SCAN's for equal paths is the opposite of that for equal times, and so may be wrong. In r²SCAN its bands' parts of the mean Hall coefficient for equal paths nearly cancel, so unequal scattering could change even its sign.", "r²SCAN": 3.0, "PBEsol": 2.87, "LAK": 3.6, "HSE06": 5.7, "r²SCAN with spin–orbit coupling": 2.9}, {"member": "BaAg2Ge2 (I4/mmm)", "note": "In HSE06 the program warned of a possible lower state, with a gap or unpaired spins, though true metals can get that warning too. None was searched for. In r²SCAN its bands' parts of the mean Hall coefficient for equal paths nearly cancel, so unequal scattering could change even its sign.", "r²SCAN": 0.107, "PBEsol": 0.46, "LAK": -0.087, "HSE06": 0.025, "r²SCAN with spin–orbit coupling": 0.143}], "agreement": {"margin": 0.05, "all methods": {"on_each_member's_sign": {"agree": 3, "disagree": 2}, "on_each_pair's_order": {"agree": 7, "disagree": 3}}, "PBEsol against r²SCAN": {"on_each_member's_sign": {"agree": 4, "disagree": 1}, "on_each_pair's_order": {"agree": 8, "disagree": 2}, "mean_difference": -2.04, "mean_absolute_difference_as_percent_of_the_mean_size": 57.7, "mean_absolute_difference_in_changes_between_members_as_percent_of_their_mean_size": 70.5}, "LAK against r²SCAN": {"on_each_member's_sign": {"agree": 4, "disagree": 1}, "on_each_pair's_order": {"agree": 9, "disagree": 1}, "mean_difference": 1.5, "mean_absolute_difference_as_percent_of_the_mean_size": 41.7, "mean_absolute_difference_in_changes_between_members_as_percent_of_their_mean_size": 48.6}, "HSE06 against r²SCAN": {"on_each_member's_sign": {"agree": 4, "disagree": 0, "too_close_to_tell": 1}, "on_each_pair's_order": {"agree": 9, "disagree": 1}, "mean_difference": 1.66, "mean_absolute_difference_as_percent_of_the_mean_size": 44.7, "mean_absolute_difference_in_changes_between_members_as_percent_of_their_mean_size": 46.2}, "r²SCAN with spin–orbit coupling against r²SCAN": {"on_each_member's_sign": {"agree": 5, "disagree": 0}, "on_each_pair's_order": {"agree": 10, "disagree": 0}, "mean_difference": 0.273, "mean_absolute_difference_as_percent_of_the_mean_size": 12.2, "mean_absolute_difference_in_changes_between_members_as_percent_of_their_mean_size": 17.6}}}, {"quantity": "the transverse magnetoresistance at 295 K, in 10 T and for a path of 10 nm, in %", "methods_and_checks": ["Plane-wave PAW DFT, on perfect crystals at zero pressure, some of which may really be disordered, or stable only at another pressure or temperature. The main method is r²SCAN. Every method takes the main one's 0 K lattice. The transport is semiclassical, and the scattering isn't calculated: all states are assumed to have equal paths. It's a mean over three axes at right angles, and has no lab check."], "members": [{"member": "BaMg2Ge2 (I4/mmm)", "r²SCAN": 3.2, "PBEsol": 2.8, "LAK": 3.4, "HSE06": 3.5, "r²SCAN with spin–orbit coupling": 2.9}, {"member": "BaAl2Ge2 (I4/mmm)", "r²SCAN": 3.4, "PBEsol": 3.1, "LAK": 3.6, "HSE06": 3.4, "r²SCAN with spin–orbit coupling": 2.8}, {"member": "BaNi2Ge2 (I4/mmm)", "note": "In HSE06 the program warned of a possible lower state, with a gap or unpaired spins, though true metals can get that warning too. None was searched for.", "r²SCAN": 0.93, "PBEsol": 1.1, "LAK": 0.95, "HSE06": 0.92, "r²SCAN with spin–orbit coupling": 0.84}, {"member": "BaRh2Ge2 (I4/mmm)", "r²SCAN": 0.86, "PBEsol": 0.8, "LAK": 0.84, "HSE06": 0.53, "r²SCAN with spin–orbit coupling": 0.81}, {"member": "BaAg2Ge2 (I4/mmm)", "note": "In HSE06 the program warned of a possible lower state, with a gap or unpaired spins, though true metals can get that warning too. None was searched for.", "r²SCAN": 0.68, "PBEsol": 0.78, "LAK": 0.62, "HSE06": 0.65, "r²SCAN with spin–orbit coupling": 0.67}], "agreement": {"margin": 0.01, "all methods": {"on_each_member's_sign": {"agree": 5, "disagree": 0}, "on_each_pair's_order": {"agree": 8, "disagree": 2}}, "PBEsol against r²SCAN": {"on_each_member's_sign": {"agree": 5, "disagree": 0}, "on_each_pair's_order": {"agree": 10, "disagree": 0}, "mean_difference": -0.098, "mean_absolute_difference_as_percent_of_the_mean_size": 11.4, "mean_absolute_difference_in_changes_between_members_as_percent_of_their_mean_size": 19.8}, "LAK against r²SCAN": {"on_each_member's_sign": {"agree": 5, "disagree": 0}, "on_each_pair's_order": {"agree": 10, "disagree": 0}, "mean_difference": 0.068, "mean_absolute_difference_as_percent_of_the_mean_size": 5.5, "mean_absolute_difference_in_changes_between_members_as_percent_of_their_mean_size": 9.5}, "HSE06 against r²SCAN": {"on_each_member's_sign": {"agree": 5, "disagree": 0}, "on_each_pair's_order": {"agree": 8, "disagree": 2}, "mean_difference": -0.014, "mean_absolute_difference_as_percent_of_the_mean_size": 7.4, "mean_absolute_difference_in_changes_between_members_as_percent_of_their_mean_size": 16.6}, "r²SCAN with spin–orbit coupling against r²SCAN": {"on_each_member's_sign": {"agree": 5, "disagree": 0}, "on_each_pair's_order": {"agree": 9, "disagree": 1}, "mean_difference": -0.21, "mean_absolute_difference_as_percent_of_the_mean_size": 11.6, "mean_absolute_difference_in_changes_between_members_as_percent_of_their_mean_size": 18.4}}}]}